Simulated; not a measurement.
{"formula": "FeRh6Ga", "space_group": "C2/m", "property": "magnetic moments under pressure", "method": {"name": "r²SCAN, from cells of slightly less and more volume with the shape and atoms relaxed, at 0 K", "program": "dft", "known_error": "In our tests of r²SCAN on three strongly magnetic metals, the net moment's fall with pressure was within 12% of the measured one in two of them, but three times too small in YFe₂, and in 29 crystals whose d ln m/d ln V was 1 or more, another meta-GGA found no magnetic order in half, and typically differed by a factor of two in the rest."}, "notes": ["The remaining notes are on the crystal's structure and ground state.", "r²SCAN puts the magnetic metals Cr, Fe and Co too low in energy beside many of their compounds, so one that has been made can seem unstable, most of all where that element is among its competing phases.", "r²SCAN can give a metal moments that are too large, or that the real one lacks, and can choose the wrong order."], "structure": {"cell": {"a": 8.401, "b": 3.814, "c": 7.63, "beta": 117.05}, "sites": [["Fe", "2a", 0, 0, 0], ["Rh", "4i", 0.2488, 0, 0.8756], ["Rh", "4i", 0.2506, 0, 0.3739], ["Rh", "4i", 0.4988, 0, 0.7547], ["Ga", "2c", 0, 0, 0.5]], "relaxed_in": "r²SCAN", "starting_structure": "a calculated one from the Alexandria database"}, "values": {"log_moment_slope_with_log_volume": 0.83, "hydrostatic_bulk_modulus_GPa": 241}, "ground_state": {"method": "r²SCAN", "program": "dft", "energy_above_hull_meV_per_atom": 55, "magnetic_order": "antiferromagnetic"}, "notes_on_the_results": {"notes": ["With 2% less and more volume (steps of 0.02 in ln V), and the shape and atoms relaxed, in the same magnetic order, the pressure changes by +5.07 and −4.58 GPa, which is a bulk modulus of 241 GPa. Each 1% of volume changes a by 0.33%, b by 0.34% and c by 0.34%, and the angles too.", "The integral of the spin density's size, which is 0.59 μB per atom, changes by −1.62% when squeezed and by +1.68% when stretched, so d ln m/d ln V is 0.83."]}, "run_times": {"this_property": ["r²SCAN relaxation in a fixed cell, 9 runs (16 atoms, 432 k-points, spin-polarised): from 44 s (1 step) to 89 s (2 steps) on 16 vCPUs (Intel Xeon), summing to 9.9 min."]}}